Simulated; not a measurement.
{"formula": "GaS", "space_group": "P6_3/mmc", "property": "the electronic and static permittivities, Born charges and optical vibrations at Γ", "method": {"name": "the dielectric response, starting from the crystal as relaxed in PBE0", "program": "our DFT code", "run_in": "PBE0", "by_quantity": ["birefringence: PBE0, of the electrons alone, at long wavelengths; in size", "refractive index: PBE0, of the electrons alone, at long wavelengths"], "in_general": "Perturbation theory gives the electronic permittivity and, except in most magnets, the Born charges. Where it can't take the ground state's functional, another stands in. Harmonic vibrations give the ions' part. Against measurements, r²SCAN's electronic permittivity was typically 5% off (HSE06's 2%), at worst 31% high or 66% low, and the top frequency 3%. Across 120 crystals, r²SCAN's static permittivity was typically 4% off below 20, and 21% above. Our DFT code gives the electrons' response and force constants. A repeat uses VASP. Our own scripts take slopes where runs give only forces or Berry phases, impose symmetry and sum rules, find the modes, and apply Gonze and Lee's formulas.", "caveats": ["Our DFT code calculated the response to a field and the vibrations at Γ by perturbation theory in PBE0, for the relaxed crystal. The force constants come from a coarser k-mesh than usual, and are corrected by the change that r²SCAN shows between the two. The field's k-mesh was a little too coarse. So the response is corrected by two thirds of the change that r²SCAN shows from that mesh to a converged one, since HSE06's electronic permittivity changed by about that share in our tests."]}, "caution": "Some of these results are doubtful; see the notes after them.", "structure": {"cell": {"a": 3.596, "c": 17.323}, "sites": [["Ga", "4f", "1/3", "2/3", 0.179], ["S", "4f", "1/3", "2/3", 0.6176]], "relaxed_in": "PBE0", "starting_structure": "a measured one from the Crystallography Open Database"}, "values": {"electronic_permittivity": 4.89, "static_permittivity": 6.8, "refractive_index": 2.21, "birefringence": 0.506, "lowest_optical_vibration_at_Γ_in_cm⁻¹": 6, "highest_vibration_at_Γ_without_the_longitudinal_shift_in_cm⁻¹": 366, "highest_vibration_at_Γ_with_the_longitudinal_shift_in_cm⁻¹": 366}, "notes_on_the_results": {"notes": ["Our DFT code calculated the response to a field and the vibrations at Γ by perturbation theory in PBE0, for the relaxed crystal. The force constants come from a coarser k-mesh than usual, and are corrected by the change that r²SCAN shows between the two. The field's k-mesh was a little too coarse. So the response is corrected by two thirds of the change that r²SCAN shows from that mesh to a converged one, since HSE06's electronic permittivity changed by about that share in our tests. Uncorrected, its mean is 4.79.", "Electronic permittivity ε∞, with the ions held: 5.60 in the plane of a and b and 3.46 along c, with a mean of 4.89. Well below the gap and above the vibrations, the mean gives a refractive index of 2.210, and the birefringence is 0.506, with the lower index for a field along c.", "Born charges in e, as means over directions: Ga +1.79 (principal values +0.76, +2.31 and +2.31), S −1.79 (principal values −2.31, −2.31 and −0.76).", "Static permittivity, with the ions free and the cell held: 8.41 in the plane of a and b and 3.71 along c, with a mean of 6.84. Of the 1.96 that the ions add to the mean, 1.87 comes from the vibration at 296 cm⁻¹ (kinetic energy 69% S and 31% Ga). The polar vibrations' mean frequency, weighted by what each adds and taken over inverse squares, is 297 cm⁻¹.", "Optical vibrations at Γ, without the longitudinal shift, in cm⁻¹: 6 (×2), 11, 73 (×2), 73 (×2), 181, 181, 291 (×2), 291 (×2), 296* (×2), 296 (×2), 328*, 340, 365, 366. Those marked * are infrared-active. The lowest one's kinetic energy is 69% Ga and 31% S, and the highest one's 53% Ga and 47% S. With the field that a long polar wave brings, the polar vibrations reach 363 cm⁻¹ at most, so the highest frequency is still the 366 of one that isn't polar.", "The lowest frequency is too near zero to tell whether the crystal would distort, since for such a vibration a real one under 20 cm⁻¹ can't be told from an imaginary one."], "on_the_method": {"caveats": ["The lowest frequency is too near zero to tell whether the crystal would distort, since for such a vibration a real one under 20 cm⁻¹ can't be told from an imaginary one."]}}, "run_times": {"this_calculation": ["Our DFT code, PBE0 DFPT Γ-point phonons with their ground state (8 atoms, 98 k-points): 3.3 min on 32 vCPUs (AMD EPYC).", "Our DFT code, r²SCAN DFPT Γ-point phonons with their ground state, 2 runs (8 atoms): 20 s (98 k-points) and 3.0 min (128 k-points) on 16 vCPUs (Intel Xeon).", "Our DFT code, PBE0 single point (8 atoms, 25 k-points): 6 s on 16 vCPUs (Intel Xeon).", "Our DFT code, PBE0 DFPT permittivity and Born charges with their ground state (8 atoms, 25 k-points): 55 s on 16 vCPUs (Intel Xeon).", "Our DFT code, r²SCAN DFPT permittivity and Born charges with their ground state (8 atoms, 25 k-points): 16 s on 4 vCPUs (AMD EPYC).", "Our DFT code, r²SCAN DFPT permittivity and Born charges with their ground state (8 atoms, 128 k-points, 128-point k-mesh for the field's response in a reduced basis): 35 s on 16 vCPUs (AMD EPYC).", "Together these used 3.1 vCPU-hours."]}}